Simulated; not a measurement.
{"formula": "HgPdBr4", "space_group": "P2_1/c", "property": "relaxed structure and formation energy", "method": {"name": "r²SCAN+rVV10", "program": "dft", "known_error": "On layered crystals in our tests, it missed measured formation enthalpies by 0.08 eV per atom and volumes by 1.9% on average. Its competing phases and elements may have used any of our builds. Put on one zero, their energies agreed within 0.13 meV per atom in nine of ten, but about one magnetic run in fifty ended in another state."}, "notes": ["A learned potential took the relaxation's first steps, and DFT finished it. No distortion of lower symmetry was looked for, except any that an order of spins or orbitals brings, so the crystal may be unstable against one.", "The values with spin–orbit coupling rest on a further run, with no atom moved. All the others leave it out.", "The hull is built from a list of measured and predicted phases of these elements, in the same method. Most of those were relaxed by a learned potential and then loosely by DFT, which in a few left the potential's cell as it was.", "In our tests the cohesive energies of 22 transition metals missed by 0.4 eV per atom on average, and a compound carries its elements' errors in proportion.", "A label such as Br1 counts that element's sites, in the structure's order.", "Our list of phases has no other structure of this formula, so none was compared."], "caution": "Some of these results are doubtful; see the notes after them.", "structure": {"cell": {"a": 6.636, "b": 4.142, "c": 13.34, "beta": 115.12}, "sites": [["Hg", "2a", 0, 0, 0], ["Pd", "2d", 0.5, 0, 0.5], ["Br", "4e", 0.2044, 0.1554, 0.8688], ["Br", "4e", 0.3185, 0.008, 0.6256]], "relaxed_in": "r²SCAN+rVV10", "before_relaxation": {"source": "a calculated one from the Alexandria database", "space_group": "P2_1/c", "cell": {"a": 6.7, "b": 4.379, "c": 14.306, "beta": 114.34}, "sites": [["Hg", "2a", 0, 0, 0], ["Pd", "2d", 0.5, 0, 0.5], ["Br", "4e", 0.2133, 0.1593, 0.881], ["Br", "4e", 0.3135, 0.0004, 0.6166]]}}, "values": {"formation_energy_eV_per_atom": -0.448, "energy_above_hull_meV_per_atom": 23, "cohesive_energy_eV_per_atom": 2.3, "band_gap_eV": 0.96, "gap_is_direct": false, "least_direct_gap_eV": 1.16, "density_g_per_cm3": 6.27, "volume_Å3_per_atom": 27.67, "magnetic_order": "none", "formation_energy_with_spin_orbit_eV_per_atom": -0.441, "band_gap_with_spin_orbit_eV": 0.93, "least_direct_gap_with_spin_orbit_eV": 1.14, "dimensions_of_bonding": 2, "is_polar": false, "nearest_neighbours_Å": {"Pd–Br": 2.44, "Hg–Br": 2.71}, "neighbours": {"Hg": "6 Br (2 at 2.71, 2 at 2.90 and 2 at 2.95 Å) [HgBr₆ octahedron, angles 76 to 104°]", "Pd": "6 Br (2 at 2.44, 2 at 2.46 and 2 at 3.37 Å) [PdBr₄ square]", "Br1": "2 Pd at 2.46 and 3.37 Å and 1 Hg at 2.71 Å", "Br2": "1 Pd at 2.44 Å and 2 Hg at 2.90 and 2.95 Å"}, "shortest_distances_of_other_pairs_Å": {"Hg–Pd": 3.91}, "lowest_mixture_of_other_formulas": [{"formula": "HgBr2", "space_group": "Cmc2_1", "share_of_atoms": 0.5, "formation_energy_eV_per_atom": -0.542, "structure_is_from": "the Materials Project"}, {"formula": "PdBr2", "space_group": "P2_1/c", "share_of_atoms": 0.5, "formation_energy_eV_per_atom": -0.4, "structure_is_by_analogy": true}], "energy_above_that_mixture_meV_per_atom": 23}, "notes_on_the_results": {"notes": ["Through its 6 Br, Hg shares edges with 2 Hg and 4 Pd. Through its 6 Br, Pd shares edges with 4 Hg and 2 Pd.", "The strongest bonds, judged by their lengths, form layers, and the shortest contact between those is Br–Br at 3.68 Å.", "The formation energy is relative to solid Hg, fcc Pd (ferromagnetic in r²SCAN+rVV10, unlike the real metal; the moments lower that metal by about 10 meV per Pd atom) and solid Br₂.", "No moments survive from a start with parallel spins.", "The band gap is indirect, from a point near k = (0.5, 0.45, 0) to the zone-boundary point k = (0.5, 0, 0). The least direct gap lies at the zone-boundary point k = (0.5, 0, 0). Here k is in the reciprocal axes of the conventional cell.", "In our tests on compounds of Rh, Ir, Pd, Pt or Au with oxygen or a halogen, so narrow a gap in r²SCAN+rVV10 was typically 45 to 65% narrower than HSE06's, which may itself be too wide."]}, "run_times": {"relaxation_and_ground_state": ["The learned potential PET-MAD, first guess at the structure, which DFT may not use (12 atoms): 14 s on 4 vCPUs (AMD EPYC).", "r²SCAN+rVV10 single point, 2 runs (12 atoms): 18 s (24 k-points) and 23 s (30 k-points, spin-polarised) on 4 vCPUs (Intel Xeon).", "r²SCAN+rVV10 relaxation, 2 runs (12 atoms): 9 s (30 k-points, 7 steps) and 14 s (135 k-points, 2 steps) on 16 vCPUs (Intel Xeon).", "r²SCAN+rVV10 single point with band energies (12 atoms, 30 k-points, bands at 90 k-points): 13 s on 16 vCPUs (Intel Xeon).", "r²SCAN+rVV10 single point with band energies, 2 runs (12 atoms, 30 k-points): 12 s (bands at 19 k-points) and 14 s (bands at 9 k-points) on 4 vCPUs (Intel Xeon).", "r²SCAN+rVV10+SOC single point with band energies (12 atoms, 24 k-points, bands at 13 k-points): 37 s on 16 vCPUs (Intel Xeon).", "Together these used 25 vCPU-minutes."]}}